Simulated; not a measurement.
{"formula": "Sc2Ti4Ga3N3", "space_group": "C2/c", "property": "electric field gradients and quadrupole couplings", "method": {"name": "r²SCAN", "program": "dft", "known_error": "In our tests on 74 crystals, 83 quadrupole couplings of various elements lay typically 10% from the measured ones, and within 25% four times in five, though small ones can be far off."}, "notes": ["The gradients are for atoms at rest. Vzz is the tensor's principal value of largest size. A coupling is the size of eQVzz/h, for the isotope's tabulated quadrupole moment Q (Stone, IAEA, INDC(NDS)-0833, 2021). A site's number counts its element's sites in the structure's order."], "caution": "Some of these results are doubtful; see the notes after them.", "structure": {"cell": {"a": 9.267, "b": 5.346, "c": 13.617, "beta": 103.2}, "sites": [["Sc", "8f", 0.0464, 0.081, 0.8982], ["Ti", "8f", 0.1098, 0.4112, 0.0797], ["Ti", "8f", 0.2261, 0.4191, 0.4203], ["Ga", "4e", 0, 0.478, 0.25], ["Ga", "8f", 0.2196, 0.1356, 0.2508], ["N", "4c", 0.25, 0.25, 0], ["N", "8f", 0.0838, 0.2513, 0.4999]], "relaxed_in": "r²SCAN", "starting_structure": "a calculated one from the Open Quantum Materials Database"}, "values": {"sites": {"Sc": {"Vzz_1e21_V_per_m2": 2.01, "asymmetry": 0.17, "isotope": "45Sc", "quadrupole_coupling_size_MHz": 10.7, "highest_NQR_line_MHz": 2.28}, "Ti1": {"Vzz_1e21_V_per_m2": 1.56, "asymmetry": 0.36, "isotope": "49Ti", "quadrupole_coupling_size_MHz": 9.31, "highest_NQR_line_MHz": 1.97}, "Ti2": {"Vzz_1e21_V_per_m2": 1.59, "asymmetry": 0.3, "isotope": "49Ti", "quadrupole_coupling_size_MHz": 9.51, "highest_NQR_line_MHz": 2.02}, "Ga1": {"Vzz_1e21_V_per_m2": -13.5, "asymmetry": 0.26, "Vzz_axis": "at 90° to its shortest bond (to Ga)", "isotope": "69Ga", "quadrupole_coupling_size_MHz": 55.8, "highest_NQR_line_MHz": 28.2}, "Ga2": {"Vzz_1e21_V_per_m2": -13.8, "asymmetry": 0.27, "Vzz_axis": "at 90° to its shortest bond (to Ga)", "isotope": "69Ga", "quadrupole_coupling_size_MHz": 57.2, "highest_NQR_line_MHz": 28.9}, "N1": {"Vzz_1e21_V_per_m2": 0.78, "asymmetry": 0.17, "isotope": "14N", "quadrupole_coupling_size_MHz": 0.387, "highest_NQR_line_MHz": 0.307}, "N2": {"Vzz_1e21_V_per_m2": -0.54, "asymmetry": 0.42, "isotope": "14N", "quadrupole_coupling_size_MHz": 0.266, "highest_NQR_line_MHz": 0.227}}}, "ground_state": {"method": "r²SCAN", "program": "dft", "energy_above_hull_meV_per_atom": 0, "magnetic_order": "none"}, "notes_on_the_results": {"notes": ["By Löwdin's projections, Ga1's p orbital along the axis of Vzz holds 1.11 electrons, and the two across it 0.72 each on average; Ga2's p orbital along the axis of Vzz holds 1.11 electrons, and the two across it 0.72 each on average. These counts move charge from anions to cations, so they compare only between sites with like neighbours, and to about 0.03 electron. In our tests such counts followed large changes of a gradient, but not always those of about 10%.", "At Sc, Ti1, Ti2, N1 and N2, a coarser mesh of k-points may change the gradient by up to a quarter, or by 0.04 × 10²¹ V/m² where it is small."]}, "run_times": {"this_property": ["r²SCAN single point with electric field gradients, 2 runs (24 atoms): 26 s (288 k-points) and 44 s (576 k-points) on 16 vCPUs (AMD EPYC).", "r²SCAN single point (24 atoms, 288 k-points): 39 s on 16 vCPUs (AMD EPYC).", "Together these used 29 vCPU-minutes."]}}